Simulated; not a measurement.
{"formula": "Cu3AsS3", "space_group": "C2/c", "property": "electric field gradients and quadrupole couplings", "method": {"name": "r²SCAN", "program": "dft", "known_error": "In our tests on 74 crystals, 83 quadrupole couplings of various elements lay typically 10% from the measured ones, and within 25% four times in five, though small ones can be far off."}, "notes": ["The gradients are for atoms at rest. Vzz is the tensor's principal value of largest size. A coupling is the size of eQVzz/h, for the isotope's tabulated quadrupole moment Q (Stone, IAEA, INDC(NDS)-0833, 2021). A site's number counts its element's sites in the structure's order.", "The remaining notes are on the crystal's structure and ground state.", "r²SCAN puts Cu's and Ag's filled d levels too high, so such a compound's gap is typically 0.6 to 1.1 eV too narrow, and can close."], "caution": "The crystal's structure or ground state is in some doubt; see the notes after the results.", "values": {"sites": {"Cu1": {"Vzz_1e21_V_per_m2": 7.05, "asymmetry": 0.24, "Vzz_axis": "at 79° to its shortest bond (to S)", "isotope": "63Cu", "quadrupole_coupling_size_MHz": 37.5, "highest_NQR_line_MHz": 18.9}, "Cu2": {"Vzz_1e21_V_per_m2": 7.88, "asymmetry": 0.31, "Vzz_axis": "at 82° to its shortest bond (to S)", "isotope": "63Cu", "quadrupole_coupling_size_MHz": 41.9, "highest_NQR_line_MHz": 21.3}, "Cu3": {"Vzz_1e21_V_per_m2": 5.07, "asymmetry": 0.16, "Vzz_axis": "at 87° to its shortest bond (to S)", "isotope": "63Cu", "quadrupole_coupling_size_MHz": 27.0, "highest_NQR_line_MHz": 13.5}, "As": {"Vzz_1e21_V_per_m2": -17.3, "asymmetry": 0.1, "isotope": "75As", "quadrupole_coupling_size_MHz": 130, "highest_NQR_line_MHz": 65.1}, "S1": {"Vzz_1e21_V_per_m2": 12.4, "asymmetry": 0.19, "isotope": "33S", "quadrupole_coupling_size_MHz": 20.8, "highest_NQR_line_MHz": 10.5}, "S2": {"Vzz_1e21_V_per_m2": 12.6, "asymmetry": 0.04, "isotope": "33S", "quadrupole_coupling_size_MHz": 21.1, "highest_NQR_line_MHz": 10.5}, "S3": {"Vzz_1e21_V_per_m2": 11.7, "asymmetry": 0.14, "isotope": "33S", "quadrupole_coupling_size_MHz": 19.7, "highest_NQR_line_MHz": 9.87}}}, "structure": {"cell": {"a": 11.454, "b": 6.067, "c": 15.044, "beta": 108.65}, "sites": [["Cu", "8f", 0.0656, 0.1027, 0.4391], ["Cu", "8f", 0.1114, 0.0098, 0.7031], ["Cu", "8f", 0.1354, 0.4986, 0.8889], ["As", "8f", 0.1673, 0.4677, 0.067], ["S", "8f", 0.0604, 0.3551, 0.1641], ["S", "8f", 0.1367, 0.1338, 0.8476], ["S", "8f", 0.1761, 0.1528, 0.5902]], "relaxed_in": "r²SCAN", "starting_structure": "a guess, made by putting other elements into another crystal's structure, and relaxing or resizing it with learned potentials"}, "ground_state": {"method": "r²SCAN", "program": "dft", "energy_above_hull_meV_per_atom": 57, "magnetic_order": "none"}, "notes_on_the_results": {"notes": ["By Löwdin's projections, Cu1's d orbitals hold 9.80 electrons, and dxy + dx²−y² − (dxz + dyz)/2 − dz² is −0.04, with z along the axis of Vzz; Cu2's d orbitals hold 9.79 electrons, and dxy + dx²−y² − (dxz + dyz)/2 − dz² is −0.04, with z along the axis of Vzz; Cu3's d orbitals hold 9.78 electrons, and dxy + dx²−y² − (dxz + dyz)/2 − dz² is −0.02, with z along the axis of Vzz. These counts move charge from anions to cations, so they compare only between sites with like neighbours, and to about 0.03 electron. A positive imbalance makes Vzz more positive, but uneven p orbitals, which aren't counted, often outweigh it.", "The remaining notes are on the crystal's structure and ground state.", "Another structure of this formula, one from the Materials Project in space group I-43m, lies 6 meV per atom below the crystal."]}, "run_times": {"this_property": ["r²SCAN single point with electric field gradients (28 atoms, 72 k-points): 24 s on 16 vCPUs (Intel Xeon).", "r²SCAN single point (28 atoms, 72 k-points): 43 s on 16 vCPUs (Intel Xeon).", "Together these used 18 vCPU-minutes."]}}